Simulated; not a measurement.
{"formula": "Sr2CaNbO6", "space_group": "C2/m", "property": "band gap", "method": {"name": "HSE06, without phonons or spin–orbit coupling", "program": "dft", "known_error": "We have no test on such magnets, and in our tests on 44 magnetic insulators of 3d metals HSE06 missed the measured gap by 0.7 eV on average."}, "notes": ["The remaining notes are on the crystal's structure and ground state.", "r²SCAN can give a metal moments that are too large, or that the real one lacks, and can choose the wrong order."], "caution": "The crystal's structure or ground state is in some doubt; see the notes after the results.", "structure": {"cell": {"a": 10.099, "b": 5.891, "c": 5.895, "beta": 124.73}, "sites": [["Sr", "4i", 0.2471, 0, 0.7287], ["Ca", "2a", 0, 0, 0], ["Nb", "2d", 0, 0.5, 0.5], ["O", "4i", 0.2719, 0, 0.1738], ["O", "8j", 0.0555, 0.2646, 0.3262]], "relaxed_in": "r²SCAN", "starting_structure": "a calculated one from the Alexandria database"}, "values": {"band_gap_eV": 0.11, "gap_type": "direct", "valence_top_at": "Γ", "conduction_bottom_at": "Γ", "least_direct_gap_eV": 0.11, "sizes_of_the_largest_moments_within_atomic_spheres_μB": {"O": 0.26}}, "ground_state": {"method": "r²SCAN", "program": "dft", "energy_above_hull_meV_per_atom": 109, "band_gap_eV": 0.0, "magnetic_order": "ferromagnetic"}, "notes_on_the_results": {"notes": ["Both edges belong to the minority spin.", "The remaining notes are on the crystal's structure and ground state.", "The crystal's carriers and moments are those of holes in its anions' p bands. A functional without exact exchange spreads such holes too far, and so can a hybrid on the same symmetric structure. A real crystal would probably trap them, on single anions or in bonds between two, and not be a magnetic metal."]}, "run_times": {"this_property": ["HSE06 single point with band energies, 2 runs (10 atoms, 5×5×5 k-mesh, spin-polarised): 41 s (bands at 5 k-points) and 48 s (bands at 17 k-points) on 16 vCPUs (AMD EPYC).", "PBEsol+U single point (10 atoms, 16 k-points, spin-polarised): 7 s on 4 vCPUs (AMD EPYC).", "HSE06 single point (10 atoms, 5×5×5 k-mesh, spin-polarised): 32 s on 16 vCPUs (AMD EPYC).", "Together these used 33 vCPU-minutes."]}}